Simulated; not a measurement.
{"formula": "Sr4CuMn2O9", "space_group": "P1", "property": "band gap", "method": {"name": "HSE06, without phonons or spin–orbit coupling", "program": "dft", "known_error": "In our tests on 44 magnetic insulators of 3d metals, HSE06 missed the measured gap, mostly an edge of absorption, by 0.7 eV on average, and was usually too wide."}, "notes": ["The least direct gap is taken within one spin.", "Excitations within a partly filled d shell can absorb light far below this gap.", "The remaining notes are on the crystal's structure and ground state.", "r²SCAN+U can choose the wrong magnetic order, or give one to a crystal that really has none."], "caution": "The crystal's structure or ground state is in some doubt; see the notes after the results.", "values": {"band_gap_eV": 3.45, "gap_type": "between opposite spins", "valence_top_at": "Γ", "conduction_bottom_at": "Γ", "least_direct_gap_eV": 3.71, "least_direct_gap_at": "Γ", "sizes_of_the_largest_moments_within_atomic_spheres_μB": {"Mn": 2.57, "Cu": 0.69}}, "structure": {"cell": {"a": 7.807, "b": 9.594, "c": 9.599, "alpha": 60.25, "beta": 89.84, "gamma": 89.97}, "sites": [["Sr", "1a", 0, 0, 0], ["Sr", "1a", 0, 0.3546, 0.287], ["Sr", "1a", 0.2438, 0.0285, 0.3115], ["Sr", "1a", 0.2488, 0.3067, 0.6656], ["Sr", "1a", 0.254, 0.6619, 0.9569], ["Sr", "1a", 0.4996, 0.9717, 0.9711], ["Sr", "1a", 0.5021, 0.3356, 0.333], ["Sr", "1a", 0.5029, 0.6849, 0.6262], ["Sr", "1a", 0.7469, 0.6633, 0.983], ["Sr", "1a", 0.7486, 0.3408, 0.6337], ["Sr", "1a", 0.7522, 0.9952, 0.3103], ["Sr", "1a", 0.992, 0.6378, 0.6452], ["Cu", "1a", 0.0086, 0.9424, 0.6958], ["Cu", "1a", 0.2489, 0.6679, 0.3666], ["Cu", "1a", 0.4896, 0.2769, 0.0323], ["Mn", "1a", 0.1551, 0.3369, 0.9673], ["Mn", "1a", 0.3444, 0.0052, 0.6362], ["Mn", "1a", 0.5856, 0.6697, 0.3023], ["Mn", "1a", 0.6755, 0.01, 0.6323], ["Mn", "1a", 0.8239, 0.3373, 0.9677], ["Mn", "1a", 0.9132, 0.6704, 0.299], ["O", "1a", 0.0271, 0.6771, 0.1278], ["O", "1a", 0.0574, 0.5108, 0.4559], ["O", "1a", 0.0577, 0.8224, 0.3108], ["O", "1a", 0.1995, 0.8544, 0.6257], ["O", "1a", 0.2023, 0.9856, 0.805], ["O", "1a", 0.2244, 0.1785, 0.4803], ["O", "1a", 0.2734, 0.4932, 0.7948], ["O", "1a", 0.2982, 0.1684, 0.9871], ["O", "1a", 0.2985, 0.3482, 0.1192], ["O", "1a", 0.4379, 0.8259, 0.3019], ["O", "1a", 0.4436, 0.5154, 0.4668], ["O", "1a", 0.4709, 0.6596, 0.1397], ["O", "1a", 0.5071, 0.0122, 0.4785], ["O", "1a", 0.5073, 0.1468, 0.6603], ["O", "1a", 0.5091, 0.8401, 0.7842], ["O", "1a", 0.6791, 0.3497, 0.1144], ["O", "1a", 0.6801, 0.175, 0.983], ["O", "1a", 0.7138, 0.4946, 0.7966], ["O", "1a", 0.748, 0.8254, 0.156], ["O", "1a", 0.7489, 0.6728, 0.4545], ["O", "1a", 0.751, 0.5175, 0.3091], ["O", "1a", 0.7847, 0.1816, 0.4751], ["O", "1a", 0.8178, 0.9959, 0.7945], ["O", "1a", 0.8212, 0.864, 0.6182], ["O", "1a", 0.9902, 0.1847, 0.1367], ["O", "1a", 0.9915, 0.3108, 0.8283], ["O", "1a", 0.9923, 0.4908, 0.9626]], "relaxed_in": "r²SCAN+U (U = 1.7 eV on Mn)", "starting_structure": "a calculated one from the Materials Project"}, "ground_state": {"method": "r²SCAN+U", "program": "dft", "energy_above_hull_meV_per_atom": 0, "band_gap_eV": 1.46, "magnetic_order": "ferrimagnetic", "kind_of_order_is_decided_in_this_method": false}, "notes_on_the_results": {"notes": ["The valence top is in the majority spin, and the conduction bottom in the other.", "The remaining notes are on the crystal's structure and ground state.", "The magnetic order is undecided, since the lowest states are too close to rank with confidence.", "The gap depends on the order: in r²SCAN+U and on the same k-points, another state, with opposed spins and no net moment, has a gap that is 0.08 eV wider."]}, "run_times": {"this_property": ["HSE06 single point with band energies (48 atoms, 18 k-points, bands at 7 k-points, spin-polarised): 2.3 min on 32 vCPUs (AMD EPYC)."]}}